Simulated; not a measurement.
{"formula": "ZrPt2Zn", "space_group": "Pmmn", "property": "orbital make-up of the electronic states", "method": {"name": "r²SCAN, with Löwdin's projections of the states", "program": "our DFT code", "known_error": "In our tests on 61 crystals, our DFT code and VASP agreed within 0.05 eV on a centre and 1 point on a share nine times in ten, but another choice of orbitals often changes a share by 10 to 60% of itself, and typically moves a centre by 0.1 eV, or by 0.3 for an early metal's d and 0.7 for a metal's p."}, "notes": ["Our DFT code projects the states on free atoms' orbitals, made orthogonal by Löwdin's method, and our own script averages over energy, so counts and shares are approximate.", "A shell's centre is the mean energy of the middle 80% of its filled states, over all its element's atoms, and its marks are the means around their 10% and 90% points. Its count includes its share of the bonds, so a formally empty shell has one too.", "In our tests against measurement (in arXiv:1505.05245 and arXiv:2007.11150), r²SCAN put the d states of Zn and Cd 1.6 to 3.2 eV too high.", "Energies are from the Fermi level, and states are counted down to −12 eV, or −17 for Zr 4d and Zn 3d. A shell may have gaps between its marks, so its centre is a mean and needn't be a level. Weight in a distant band can pull a mark far out, and the centre too.", "Densities of states are of both spins, and are converged to about 5%, except beside narrow peaks and in dips. Those at the Fermi level are averaged over about 0.1 eV, so beside a steep edge they take in its tail.", "The rest of the states lies in shells that aren't named, such as most elements' outer s, or in no orbital, as between the atoms. Most metals' empty p shells aren't projected on, so their neighbours' counts and shares take in part of that weight.", "These states are calculated without spin–orbit coupling, which would split Pt 5d."], "structure": {"origin_choice": 2, "cell": {"a": 4.682, "b": 5.69, "c": 4.863}, "sites": [["Zr", "2a", 0.25, 0.25, 0.1654], ["Pt", "4e", 0.25, 0.5002, 0.6834], ["Zn", "2b", 0.25, 0.75, 0.2063]], "relaxed_in": "r²SCAN", "starting_structure": "a calculated one from the Open Quantum Materials Database"}, "values": {"filled_shells": {"Zr 4d": {"electrons_per_atom": 3.2, "centre_eV": -3.28, "lower_mark_eV": -6.5, "upper_mark_eV": -0.6}, "Pt 5d": {"electrons_per_atom": 9.0, "centre_eV": -3.88, "lower_mark_eV": -5.8, "upper_mark_eV": -2.1}, "Zn 3d": {"electrons_per_atom": 10.0, "centre_eV": -7.73, "lower_mark_eV": -7.9, "upper_mark_eV": -7.0}}, "states_at_the_fermi_level_per_eV_per_atom": 0.34, "mean_states_per_eV_per_atom_in_ranges_from_the_fermi_level": {"−1.5 to 0 eV": 0.36, "−0.3 to 0 eV": 0.32, "0 to 0.3 eV": 0.33, "0 to 1.5 eV": 0.48}, "shares_at_the_fermi_level_percent": {"Zr 4d": 43, "Pt 5d": 24, "Zn 3d": 1, "the rest": 31}, "states_at_the_fermi_level_per_eV_per_atom_of_its_element": {"Zr 4d": 0.59, "Pt 5d": 0.16, "Zn 3d": 0.009}}, "ground_state": {"method": "r²SCAN", "program": "our DFT code", "energy_above_hull_meV_per_atom": 0, "magnetic_order": "none"}, "notes_on_the_results": {"notes": ["Within 1.5 eV of the Fermi level the density of states, per eV and atom and averaged over about 0.1 eV, is highest (0.66) at +0.95 eV. Within 1.5 eV of the Fermi level it is lowest (0.30) at −0.45 eV."]}, "run_times": {"this_property": ["Our DFT code, r²SCAN single point with density of states (8 atoms, 336 k-points, 2,352-point k-mesh for the density of states): 22 s on 16 vCPUs (AMD EPYC)."]}}